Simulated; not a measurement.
{"formula": "Ca2V2O7", "space_group": "C2/m", "property": "point defect", "of": {"defect": "V on Ca's site"}, "method": {"name": "r²SCAN supercell at one k-point, searched from several starting structures in PBEsol, corrected for its size, and set against HSE06's band edges", "program": "VASP 6.6.1, with our DFT code for the band edges and the permittivity, and pydefect 0.10.1 for the correction"}, "notes": ["Charges from +3 to −3 were calculated, in a supercell of 66 atoms whose images lie 9.9 Å apart. There, at one mean-value k-point, away from Γ, VASP relaxed 39 defect structures with PBEsol, and then, with r²SCAN, the best at each charge that the defect held. A relaxation stops, often at its first step in the second functional, once it is predicted to gain under 4 meV more in the first or 8 meV in the second, and that gain is counted. One that runs out of steps may have up to 50 meV left. The size correction (after Kumagai and Oba) uses a static permittivity of 8.1 to 10.2 by axis.", "Where V has a partly filled d or f shell, its levels are less sure, since r²SCAN misplaces such a shell.", "The remaining notes are on the crystal's structure and ground state.", "In our tests on thirteen oxides of pentavalent V, the gap in r²SCAN was from 13% narrower than the measured one to 30% wider, and more often wider."], "caution": "Some of these results are doubtful; see the notes after them.", "structure": {"cell": {"a": 7.221, "b": 9.262, "c": 4.951, "beta": 102.31}, "sites": [["Ca", "4g", 0, 0.3054, 0], ["V", "4i", 0.225, 0, 0.4105], ["O", "2c", 0, 0, 0.5], ["O", "4i", 0.3864, 0, 0.7123], ["O", "8j", 0.2408, 0.1503, 0.2227]], "relaxed_in": "r²SCAN", "starting_structure": "a calculated one from the Alexandria database"}, "values": {"host_band_gap_eV": 4.78, "stable_charges": null, "transition_levels": [{"charges": "+3/+2", "above_valence_band_eV": null, "below_conduction_band_eV": null}, {"charges": "+2/+1", "above_valence_band_eV": 2.31, "below_conduction_band_eV": 2.47}, {"charges": "+1/0", "above_valence_band_eV": 3.41, "below_conduction_band_eV": 1.36}], "formation_energy_with_fermi_level_at_valence_band_top_eV": {"+3": null, "+2": -4.69, "+1": -2.38, "0": 1.03, "-3": 15.74}, "formation_energy_with_fermi_level_in_mid_gap_eV": 0.01, "growth_for_these_energies": {"favours_the_defect": "most", "chemical_potentials_from_elements_at_0_K_eV": {"V": -3.04, "Ca": -4.92}, "in_equilibrium_with": ["solid V₄O₇ from the Materials Project"]}, "opposite_growth": {"chemical_potentials_from_elements_at_0_K_eV": {"V": -7.02, "Ca": -5.72}, "in_equilibrium_with": ["O₂ gas at 1000 K and 1 bar", "solid Ca₁₀V₆O₂₅ from the Materials Project"], "adds_to_formation_energy_eV": 3.18}, "unpaired_electrons": {"+3": 0, "+2": 1, "+1": 2, "0": 3}, "capture_of_a_carrier": {"charge_before": 2, "captures": "electron", "zero_phonon_line_eV": 2.47, "relaxation_energy_eV": 0.68, "mean_phonon_energy_meV": 84, "huang_rhys_factor": 8.2, "classical_barrier_to_nonradiative_capture_eV": 1.16, "emission_peak_if_radiative_eV": 1.79, "emission_width_at_300_K_eV": 0.59}}, "ground_state": {"method": "r²SCAN", "program": "our DFT code", "energy_above_hull_meV_per_atom": 0, "magnetic_order": "none"}, "notes_on_the_results": {"notes": ["Aligned by the mean electrostatic potential, HSE06's valence-band top lies 0.68 eV below r²SCAN's, and its conduction-band bottom 0.53 eV above r²SCAN's, whose gap is 3.57 eV with the supercell's settings. Unless it is said below, a deep level stays put while those edges move, so its depth changes by that edge's shift.", "No negative state was found to be stable in the gap (though the crossing (0/−3) lies only 0.12 eV inside the conduction band).", "At a charge of +3, it has 6 O at 1.79 to 2.00 Å, where Ca had 6 O at 2.34 to 2.40 Å, and 3 O atoms have moved 0.6 to 0.8 Å towards the defect's site. At a charge of +2, with one unpaired electron and 81% of the atoms' spin on one V, it has 6 O at 1.83 to 2.08 Å, where Ca had 6 O at 2.34 to 2.40 Å, and 2 O atoms have moved 0.6 to 0.7 Å towards the defect's site. At a charge of +1, with two unpaired electrons and 83% of the atoms' spin on one V, it has 6 O at 1.96 to 2.09 Å, where Ca had 6 O at 2.34 to 2.40 Å. At a charge of 0, with three unpaired electrons and 68% of the atoms' spin on one V, it has 6 O at 2.06 to 2.10 Å, where Ca had 6 O at 2.34 to 2.40 Å.", "At a charge of +2 the defect can capture an electron from the conduction-band bottom, which frees 2.47 eV. The atoms then move, by 1.6 amu^½ Å in mass-weighted distance, and give 0.68 eV to phonons, so the emission peaks at 1.79 eV. Of that relaxation, 0.30 eV is the correction for the cell's size, mostly for the ions' polarisation beyond it. The motion and its forces are only those within the cell. By the forces that set off that motion, the phonons' mean energy is 84 meV, and so the Huang–Rhys factor is 8.2. That makes the band 0.56 eV wide at half its height in the cold, and 0.59 eV at 300 K. The two states' parabolas cross 1.2 eV up, which is the classical barrier to capture without light. Any error in HSE06's gap passes into these energies. Stiff modes rule the phonons' mean energy, so the Huang–Rhys factor is a lower bound. This isn't the light of a transition within V's own d or f shells, which wasn't calculated. The electron is taken from its band's edge, though by this method it first traps itself in this crystal, by 0.57 eV, which would lower the zero-phonon line by as much. In our tests in GaN, this method's emission peaks were 0.15 to 0.9 eV too low.", "These further numbers aren't settled. A state at a charge of −1 isn't counted, since a carrier is too loosely held for this method to be trusted on its energy. If it is counted, then by r²SCAN's own states, at +3, +2, +1, 0, −1 and −3, (0/−1) lies 0.07 eV below the conduction-band bottom. A carrier in a wide orbital is counted from its band edge there, and moves with it from r²SCAN to HSE06. The energy of so spread an electron depends on the cell. At its one k-point, the perfect crystal's lowest empty level lies 0.00 eV above the conduction-band bottom.", "A separate search, for the crystal's doping limits, found this defect lower, with a formation energy at the valence-band top of −6.26 eV at a charge of +3. So which charges are stable isn't settled, nor is any level or energy that this undercuts.", "These numbers aren't settled, and are only for information. The charges that came out stable are +3, +2, +1 and 0. With the Fermi level at the valence-band top, the formation energy came out at −6.10 eV at a charge of +3. Counted from the valence-band top, the runs put the level (+3/+2) at 1.41 eV.", "O₂ is taken as no richer than at 1000 K and 1 bar, and all else is at 0 K. With the Fermi level less than 2.38 eV above the valence-band top its energy is below zero, so it would form until it had pushed the Fermi level back.", "At a charge of −3, where it isn't stable, the last carriers may be the band's own, which only so small a cell holds near the defect. The size correction reaches 1.5 eV, so the energy at a charge of +3 is less sure. Only the nearest neighbours are listed, so longer bonds may be left out. In such a compound of V, HSE06's gap may be too wide as well as too narrow, and the levels' depths err with it. The edges' error also passes into the formation energies of charged states, and of those with a shallow or localised carrier."], "on_the_method": {"known_error": "This sort of defect wasn't checked systematically, but donors' levels deeper than 0.1 eV were 0.4 eV from measured ones on average, and anion vacancies' 0.6 eV; formation energies were 0.5 eV off for Schottky and Frenkel pairs, nearly all in halides, and a like calculation of neutral oxygen vacancies was 0.8 eV off."}}, "run_times": {"this_property": ["Our DFT code, r²SCAN single point (11 atoms, 60 k-points): 8 s on 4 vCPUs (AMD EPYC).", "Our DFT code, HSE06 single point with band energies (11 atoms, 36 k-points, bands at 4 k-points): 43 s on 16 vCPUs (AMD EPYC).", "Our DFT code, r²SCAN single point with band energies (11 atoms, 135 k-points, bands at 4 k-points): 10 s on 4 vCPUs (AMD EPYC).", "Our DFT code, r²SCAN DFPT Γ-point phonons, permittivity and Born charges with their ground state (11 atoms, 60 k-points, further k-points of its own for the field's response): 19 s on 16 vCPUs (AMD EPYC).", "pydefect, finite-size charge corrections, 41 runs: 2 to 4 s each on 4 vCPUs, summing to 95 s.", "Its runs, timed or not, include those on the perfect crystal, and any on an element, but not those behind its hull of competing phases."]}}